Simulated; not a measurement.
{"formula": "MnP2S6", "space_group": "C2", "property": "electronic permittivity and Born charges", "method": {"name": "HSE06 perturbation theory, with the ions held, on the structure from r²SCAN+rVV10, in its magnetic order", "program": "dft", "known_error": "In our tests of HSE06 on 15 magnetic insulators, beside four in which it gave no value or didn't finish, the electronic permittivity was typically 6% from the measured one, and no crystal's mean error was much over 10%, except in two compounds of Eu, whose values were 20 and 51% too high, but no tested crystal was made of layers or chains."}, "notes": ["The indices and the reflectance, at normal incidence, hold well below the gap and above the vibrations, and the polarisability is by Clausius and Mossotti's relation. A single permittivity is a mean over directions, and the single index and the reflectance follow from the mean electronic permittivity. The principal indices are listed lowest first, and the birefringence is their spread.", "Tensors have x along a and y in the plane of a and b, and a Born tensor is that of the atom at its site's listed position, with a row for each direction of the field. An element's sites are numbered in the structure's order.", "The structure's stability wasn't tested in HSE06.", "The remaining notes are on the crystal's structure and ground state.", "Without a U, the gap in r²SCAN+rVV10 of a compound with moments on an open d shell can be several times too narrow.", "r²SCAN+rVV10 can choose the wrong magnetic order, or give one to a crystal that really has none."], "caution": "Some of these results are doubtful; see the notes after them.", "values": {"electronic_permittivity": 8.61, "refractive_index": 2.93, "principal_refractive_indices": [2.301, 3.19, 3.219], "birefringence": 0.919, "reflectance_below_the_gap": 0.242, "electronic_polarisability_Å3_per_formula_unit": 32.2, "electronic_permittivity_tensor": [[10.2, 0, -0.04], [0, 10.4, 0], [-0.04, 0, 5.29]], "born_charges_e": [{"site": "Mn", "mean": 1.71, "tensor": [[1.99, 0, -0.05], [0, 1.99, 0], [0.03, 0, 1.16]]}, {"site": "P", "mean": 2.14, "tensor": [[3.07, -2.08, -0.04], [2.03, 3.04, -0.08], [-0.06, 0.03, 0.3]]}, {"site": "S1", "mean": -1.0, "tensor": [[-0.57, 0.67, -0.48], [-0.3, -2.13, 0.56], [-0.14, 0.31, -0.31]]}, {"site": "S2", "mean": -0.96, "tensor": [[-1.92, -1.04, 0.72], [-0.1, -0.79, -0.11], [0.34, 0.05, -0.18]]}, {"site": "S3", "mean": -1.02, "tensor": [[-1.57, -0.26, -0.17], [-1.21, -1.11, -0.72], [-0.16, -0.31, -0.4]]}]}, "structure": {"cell": {"a": 5.838, "b": 10.119, "c": 6.648, "beta": 106.48}, "sites": [["Mn", "2a", 0, 0, 0], ["P", "4c", 0.0549, 0.6671, 0.1684], ["S", "4c", 0.2249, 0.8428, 0.247], ["S", "4c", 0.231, 0.0057, 0.7564], ["S", "4c", 0.2418, 0.1523, 0.2439]], "relaxed_in": "r²SCAN+rVV10", "starting_structure": "a calculated one from the Alexandria database"}, "ground_state": {"method": "r²SCAN+rVV10", "program": "dft", "energy_above_hull_meV_per_atom": 40, "magnetic_order": "antiferromagnetic", "kind_of_order_is_decided_in_this_method": false}, "notes_on_the_results": {"notes": ["Light that passes straight through the layers has indices of 3.190 and 3.219, which differ by 0.030.", "Where the gap without exact exchange is narrow or closed, as it is here, HSE06's electronic permittivity can be far off.", "The remaining notes are on the crystal's structure and ground state.", "The magnetic order is undecided, since the lowest states are too close to rank with confidence.", "The gap depends on the order: in r²SCAN+rVV10 and on the same k-points, another state, with a net moment of 3.0 μB per formula unit, has a gap that is 0.14 eV narrower."]}, "run_times": {"this_property": ["HSE06 single point (18 atoms, 30 k-points, spin-polarised): 29 s on 16 vCPUs (AMD EPYC).", "HSE06 DFPT permittivity and Born charges with their ground state (18 atoms, 30 k-points, further k-points of its own for the field's response, spin-polarised): 9.5 min on 32 vCPUs (Intel Xeon).", "Together these used 5.2 vCPU-hours."]}}